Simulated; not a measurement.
{"fragment": "CH3CH(CH2)OH", "formula": "C3H7O", "face": "Cu(111)", "about": "Part of a network of reactions for the thermal atomic layer deposition of Cu on itself. The slab was cut from the crystal at rev-vdW-DF2's lattice (a = 3.608 Å), and is 6.2 Å thick, with its lowest 50% of atoms held. In rev-vdW-DF2's tests of this slab with Cl, CO and an adatom, a finer k-mesh than the energies' moved an energy of adsorption by up to 0.02 eV (1.4%), a wider cell (where the site was the same) by 0.03 eV (2.2%), and more held layers by 0.04 eV (3.0%), where the percentages are of those energies' mean size.", "method": "Plane-wave PAW DFT. rev-vdW-DF2 made the structures and vibrations, from starts that learned potentials proposed, and r²SCAN+rVV10, optB88-vdW and RPBE are single points on those structures. optB88-vdW is close kin to rev-vdW-DF2, so their agreement shows little, and RPBE has no dispersion, so it binds large fragments too weakly. A star marks what is adsorbed. Each fragment is alone in its cell on a clean face, where a film that grows is crowded and rough. Energies are electronic, with no zero-point energy unless they say so. The slab is Cu64, with its lowest 32 atoms held, in a cell of 0.90 nm² by 25 Å, with a dipole correction. Its k-mesh is 2×2 shifted for structures and 4×4 shifted for energies, which are extrapolated from a Gaussian smearing of 0.2 eV. Each energy had a search for lower electronic states. rev-vdW-DF2's also tested for a magnet, and the other methods have spin only where it found one. Free molecules and solids were relaxed in rev-vdW-DF2 too, in cells and meshes of their own, and each method has one cutoff for them and the slab. Atoms count as bonded within 1.22 times the sum of their covalent radii plus 0.1 Å, and hollows of different stacking aren't told apart. Wavenumbers are with the slab held still, so by the reduced mass the stretch of a bond to one of its atoms is too low, by up to about half where that atom is much the lighter.", "search": "The learned potential PET-MAD relaxed 112 starts, which were made by docking it at random sites. It then tried 64 changes to the lowest. Another learned potential relaxed 144 more starts. DFT relaxed 5 of the proposed structures.", "known_errors": ["Against 9 binding energies of H, O and small molecules on Ru, Rh and Ir, derived from measurements, the mean absolute error was 0.33 eV (29% of the mean size) in rev-vdW-DF2, 0.49 (43%) in r²SCAN+rVV10, 0.33 (29%) in optB88-vdW and 0.29 (25%) in RPBE. In rev-vdW-DF2, all of them were too strong. RPBE's error is mostly that of NH₃ and two alkanes, which it binds too weakly or not at all. In rev-vdW-DF2, 7 differences between them of over 0.2 eV (0.61 on average) were 25% off, and 100% had the right sign. So rev-vdW-DF2 missed our pass mark (0.2 eV and 25%, with differences under 50% off and 85% right in sign). Trends between faces are barely tested. No measured case had a halogen, a precursor or a large ligand, or was on Mo or a compound.", "A random 75 early fragments were searched again, about three times as hard and from another seed. In rev-vdW-DF2 that found a state over 0.1 eV lower (3% of a mean formation energy) in 6 of them, by at most 0.8 eV. The larger ones among them had had about 50 to 65 starts on PET-MAD, where later ones have 112."], "first_starts_that_became_something_else_on_PET-MAD": {"CH3CHCH2* + OH*": 2}, "formation_energy_eV": {"reaction": "3 CH4(g) + H2O(g) → CH3CH(CH2)OH* + 3.5 H2(g)", "rev-vdW-DF2": 2.62, "r²SCAN+rVV10": 2.66, "optB88-vdW": 2.53, "RPBE": 3.93, "range": "1.40 eV, 48% of their mean size (0.13 eV without RPBE)", "signs": "agree"}, "in_rev-vdW-DF2": {"bonded": "C to 1 Cu; O to 1 Cu", "bonds_to_the_slab_Å": {"C1–Cu(s)": [2.02], "O10–Cu(s)": [2.13]}, "own_bonds_Å": {"C1–C4": 1.51, "C4–C6": 1.52, "C4–O10": 1.47}, "bader_charge_e": -0.24, "bader_charges_e": {"C1": -0.19, "C4": 0.43, "C6": 0.02, "O10": -1.05}, "work_function_eV": {"clean": 5.02, "with_it": 4.15}, "d_band_centre_of_the_bonded_atoms_when_clean_eV": -2.44, "largest_move_of_a_slab_atom_Å": 0.16, "wavenumbers_cm-1": "45 67 72 113 168 238 250 382 451 459 530 629 785 904 952 995 1038 1070 1123 1229 1301 1329 1354 1391 1434 1440 2853 2929 2931 2988 2999 3023 3608", "structure_Å": "C1 0.00 0.00 2.18; H2 -0.93 0.49 2.51; H3 0.85 0.61 2.52; C4 0.07 -1.38 2.79; H5 -0.85 -1.95 2.54; C6 0.26 -1.35 4.31; H7 1.18 -0.81 4.56; H8 0.32 -2.37 4.72; H9 -0.59 -0.85 4.78; O10 1.21 -2.08 2.20; H11 1.28 -2.98 2.59; Cu(s) -0.03 0.03 0.16; Cu(s) 1.26 -2.22 0.07"}, "run_times": ["a search for a fragment's poses with the learned potential PET-MAD (75 atoms): 497 s on 16 vCPUs (AMD EPYC).", "relaxations with a learned potential, and not DFT (75 atoms): 30 s on one shared H100.", "rev-vdW-DF2 relaxation of a slab, 6 runs (64 to 75 atoms): 33 to 338 s each on 16 vCPUs (AMD EPYC, Intel Xeon).", "rev-vdW-DF2 single point on a slab, with a search for lower electronic states, 3 runs (64 to 75 atoms): 22 to 1,699 s each on 16 vCPUs (AMD EPYC, Intel Xeon).", "r²SCAN+rVV10 single point on a slab, with a search for lower electronic states, 2 runs (64 to 75 atoms): 210 to 481 s each on 16 vCPUs (AMD EPYC, Intel Xeon).", "optB88-vdW single point on a slab, with a search for lower electronic states, 2 runs (64 to 75 atoms): 73 to 84 s each on 16 vCPUs (AMD EPYC, Intel Xeon).", "RPBE single point on a slab, with a search for lower electronic states, 2 runs (64 to 75 atoms): 50 to 65 s each on 16 vCPUs (AMD EPYC).", "rev-vdW-DF2 force constants of an adsorbate by finite differences in the DFT code, 2 runs (75 atoms): 567 to 700 s each on 16 vCPUs (AMD EPYC)."]}